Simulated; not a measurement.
{"fragment": "HI", "formula": "HI", "covered_by": "Si*, 9 in the cell, or 7.3 a nm²", "face": "tetragonal MoSi₂(112)", "about": "Part of a network of reactions for the thermal atomic layer deposition of MoSi2 on itself. The slab was cut from the crystal at rev-vdW-DF2's lattice (a = 3.215, c = 7.867 Å), and is 8.3 Å thick, with its lowest 57% of atoms held and Si outermost. In rev-vdW-DF2 it had the lowest surface energy of 19 endings of 9 low-index faces that aren't polar, each in its smallest cell, at chemical potentials midway between those of the film's equilibria with its two neighbouring solids. In rev-vdW-DF2's tests of this slab with Cl, CO and an adatom, a finer k-mesh than the energies' moved an energy of adsorption by up to 0.02 eV (1.8%), a wider cell (where the site was the same) by 0.03 eV (2.3%), and more held layers by 0.09 eV (7.4%), where the percentages are of those energies' mean size. Its outer atoms shift off their symmetric places, in patterns that lie within 0.02 eV a cell of one another. The film is taken to be this form of the crystal, though it may grow in another, or be amorphous.", "method": "Plane-wave PAW DFT in our DFT code. rev-vdW-DF2 made the structures and vibrations, from starts that learned potentials proposed, and r²SCAN+rVV10, optB88-vdW and RPBE are single points on those structures. optB88-vdW is close kin to rev-vdW-DF2, so their agreement shows little. RPBE has no dispersion, so it binds large fragments too weakly, to the slab and to each other. A star marks what is adsorbed. Energies are electronic, with no zero-point energy unless they say so. PET-MAD ran with D3 dispersion. The slab is Mo24Si60, with its lowest 48 atoms held, in a cell of 1.24 nm² by 25 Å, with a dipole correction. Its k-mesh is 2×2 shifted for structures and 3×3 for energies, which are extrapolated from a Gaussian smearing of 0.2 eV. Each energy had a search for lower electronic states. rev-vdW-DF2's also tested for a magnet, and the other methods have spin only where it found one. In a bond or a structure the slab's atoms are marked (s) and the layer's (l), and z is from the slab's highest atom under the layer alone. Atoms count as bonded within 1.22 times the sum of their covalent radii plus 0.1 Å, and hollows of different stacking aren't told apart. Wavenumbers are with the slab held still, so by the reduced mass the stretch of a bond to one of its atoms is too low, by up to about half where that atom is much the lighter. The layer is held still too, so the stretch of a heavy atom's bond to one of its light atoms can be several times too low. The layer serves as the surface. Its atoms stay near their places in the lowest arrangement found in which all touch the slab, and none of the slab's moves by over about 1.8 Å. Each energy is taken against that layer alone. Whatever the equation names is added to the whole layer. Whether such a layer would form, or last at a process's temperature, isn't tested here.", "the_layer_alone_in_rev-vdW-DF2": {"copies_by_their_bonds": {"Si to 1 Mo and 3 Si": 4, "Si to 1 Mo and 1 Si": 2, "Si to 1 Mo and 2 Si": 2, "Si to 2 Mo and 5 Si": 1}, "contacts_of_bonding_length_between_copies": {"Si–Si": 6}, "it_rebuilds_the_face": "It moves atoms of the slab by up to about 1.8 Å."}, "known_errors": ["Against 9 binding energies of H, O and small molecules on Ru, Rh and Ir, derived from measurements, the mean absolute error was 0.33 eV (29% of the mean size) in rev-vdW-DF2, 0.49 (43%) in r²SCAN+rVV10, 0.33 (29%) in optB88-vdW and 0.29 (25%) in RPBE. In rev-vdW-DF2, all of them were too strong. RPBE's error is mostly that of NH₃ and two alkanes, which it binds too weakly or not at all. In rev-vdW-DF2, 7 differences between them of over 0.2 eV (0.61 on average) were 25% off, and 100% had the right sign. So rev-vdW-DF2 missed our pass mark (0.2 eV and 25%, with differences under 50% off and 85% right in sign). Trends between faces are barely tested. No measured case had a halogen, a precursor or a large ligand, or was on Mo or a compound.", "That check is of clean faces. Among spectators only two values were checked, water's binding among O on Ru and CO's barrier to burning among O on Rh (with 0.44 of a layer, against the measured 0.5), and the mean absolute error was 0.18 eV (20% of the mean size) in rev-vdW-DF2, 0.33 (37%) in r²SCAN+rVV10, 0.18 (21%) in optB88-vdW and 0.27 (30%) in RPBE. These are too few for a pass.", "A lower arrangement may exist. A fragment that is no step's reactant has seldom had such a start.", "Of 161 random states and tops on covered faces, a search twice as long from another seed found one lower by over 0.1 eV for 29 (18%), by 1.12 eV at most, and only a higher one for 25. It found one for 1 of the 2 that had none.", "In 14 random cases with no spin in the narrower cells, VASP's r²SCAN+rVV10 gave the saddles' heights over their two ends within 0.008 eV of this program's on average (1.0% of their mean size), and 0.04 eV at worst."], "search": "The learned potential PET-MAD relaxed 32 starts, and then 16 changes to the lowest. Another learned potential relaxed the lowest again, with more starts. DFT relaxed 5 of the proposed structures.", "reaction": "HI(g) → HI*", "its_energy_eV": {"covered": {"rev-vdW-DF2": -0.5, "r²SCAN+rVV10": -0.47, "optB88-vdW": -0.51, "RPBE": 0.08, "range": "0.59 eV, 151% of their mean size (0.04 eV without RPBE)", "signs": "differ, but only by RPBE's"}}, "in_rev-vdW-DF2": {"bonded": "no bond to the slab", "bonds_to_the_slab_Å": "none, and the nearest contact is 2.16 Å", "own_bonds_Å": {"I1–H2": 1.77}, "bader_charge_e": -0.18, "bader_charges_e": {"I1": -0.15, "H2": -0.03}, "work_function_eV": {"the_layer_alone": 4.69, "with_it": 4.85}, "wavenumbers_cm-1": "24 33 45 436 510 1016", "structure_Å": "I1 0.00 0.00 2.73; H2 0.95 0.97 1.60"}, "notes": ["So that value says nothing of the layer's effect, and isn't given."], "doubts": ["Some of these results are doubtful; see the notes after them."], "notes_on_the_results": {"doubts": ["In rev-vdW-DF2 1 of 5 starts of HI* didn't stay as they were. The lowest of those became H* + I*, 1.06 eV below the given state, which may be short-lived."]}, "run_times": ["a search for a fragment's layers with the learned potential PET-MAD (113 atoms): 2,237 s on 16 vCPUs (AMD EPYC).", "anneals by molecular dynamics, and relaxations with a learned potential, and not DFT (93 atoms): 83 s on one shared H100.", "relaxations with a learned potential, and not DFT, 2 runs (93 to 95 atoms): 1 to 10 s each on one shared H100.", "rev-vdW-DF2 relaxation of a slab in our DFT code, 9 runs (93 to 95 atoms): 57 to 188 s each on 16 vCPUs (AMD EPYC, Intel Xeon).", "rev-vdW-DF2 single point on a slab in our DFT code, with a search for lower electronic states, 3 runs (93 to 95 atoms): 21 to 318 s each on 16 vCPUs (AMD EPYC).", "a search for a fragment's poses with the learned potential PET-MAD (95 atoms): 234 s on 16 vCPUs (Intel Xeon).", "r²SCAN+rVV10 single point on a slab in our DFT code, with a search for lower electronic states, 2 runs (93 to 95 atoms): 89 to 219 s each on 16 vCPUs (AMD EPYC, Intel Xeon).", "optB88-vdW single point on a slab in our DFT code, with a search for lower electronic states, 2 runs (93 to 95 atoms): 38 to 48 s each on 16 vCPUs (AMD EPYC).", "RPBE single point on a slab in our DFT code, with a search for lower electronic states, 2 runs (93 to 95 atoms): 24 to 28 s each on 16 vCPUs (AMD EPYC).", "rev-vdW-DF2 force constants of an adsorbate by finite differences in our DFT code (95 atoms): 491 s on 16 vCPUs (Intel Xeon)."]}